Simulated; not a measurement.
{"title": "Electromigration: the electrons' wind on Co as it jumps into a vacancy of CoSi", "method": "Plane-wave PAW DFT, at 570 eV with a Fermi–Dirac smearing of 0.1 eV and no spin–orbit coupling, in a cell of 128 sites at the cold lattice. r²SCAN relaxed this named jump's ends, from shaken starts, and its path, by a nudged elastic band of five images that also tried three routes to the side, and searched its start and top for lower electronic states. Other routes through the crystal weren't searched here. On a spline through that band, and with no further relaxation, 11 images gave self-consistent Hamiltonians on 4×4×4 k-points, which the program projected on s, p and d orbitals on 2×2×2. The highest energy is that of a parabola through the top three. The wind is from our own script, and not from that program. It sets each Hamiltonian into the infinite crystal, solves for the scattered waves at the Fermi level (broadened by 0.06 eV) to all orders, fills them as a current would with one relaxation time for all, and sums their work on the atom and its yielding neighbours. Between images it interpolates the Hamiltonians by a cubic, and takes more points of that wherever the force peaks. PBEsol, RPBE and LAK take the same path, scaled to each one's own volume of the crystal, and start from the same spin state. This is a jump in the bulk, whereas atoms in a thin line mostly move along its boundaries and faces. LAK's energies aren't given.", "our tests": "From cells of 64 sites to ones of 108 or 125, r²SCAN's K changed by 1 to 11% for the own atoms of Al, Cu and Mo, by 9 µΩ·cm (over half of a value near zero) for Rh's, and by 40% for Ni in NiAl. From about 100 sites to twice as many, it changed by 7% for that jump and by 4% for one of Al in CuAl2. Twice as many images changed it by 2% or less for Mn in Cu and Nb in Al3Nb, by 3 and 12 µΩ·cm (17% and nearly all, of values near zero) for Ir in IrAl and Rh in RhSi, and by 6 to 48% for Co in Cu, Rh, Ir, W and Co2Si, whose electronic state seems to switch on the way. A band of 11 images changed it by at most 5% in five crooked jumps, and twice the broadening raised Mo's by 11%. On unrelaxed jumps in PBEsol, a rough second route through the program's own linear response gave the force at the top within about 15% in Cu and Al and 35% in Mo. The single relaxation time is untested, and matters most where electrons and holes nearly cancel.", "lab check": "This method missed its lab check. Against 14 firmly measured effective charges times resistivities, nearly all in noble or simple metals, the main method had the wrong sign in 1 (sodium, whose cold cell distorted), and erred by a factor of 1.7 on average, with a wrong sign counted as tenfold. Against 14 less certain ones it had the wrong sign in 4, and the factor was 3.3. In transition metals its sign was wrong in 3 of 4. Most measurements include the direct force, and laboratories differ severalfold. We found none for Ru, Mo, Rh, Ir, W or a compound.", "host": {"formula": "CoSi", "structure": "B20", "space group": "P2_13 (198)", "a, b and c in r²SCAN, Å": [4.383, 4.383, 4.383]}, "jump": {"sites": "from the Co site to another", "length, Å": 2.7, "in units of a, b and c": [0.21, -0.29, 0.5], "its path, in r²SCAN": "With its copies this jump leads through the whole crystal."}, "result": {"about": "K is the current's work over the whole jump, divided by the jump's length, the charge e and the current density. It's negative where the atom is pushed along the electrons' flow, towards the anode, and K over the metal's resistivity is the wind's part of this jump's effective charge Z*. The field's direct force isn't in it. An element's measured Z* combines all the jumps that carry it through the crystal, and a solute's also has the flow of vacancies around it.", "the wind's coefficient K, in µΩ·cm, for a current along the jump": {"r²SCAN": -610, "PBEsol": -532, "RPBE": -536, "LAK": -665}, "K with the Fermi level 0.05 eV lower and higher, in r²SCAN": [-434, -525], "direction": "As calculated, with the current along the jump, the wind pushes it along the electrons' flow in each method, and their range is 23% of their mean. K's real sign may be the opposite, since this method often had the wrong sign against the few, uncertain measurements in transition metals. This record's doubts may reach the sign too.", "the size of its mean force at 10 MA/cm², in r²SCAN, eV/µm": 0.61, "the highest energy over the start, with no current, eV": {"r²SCAN": 3.4, "PBEsol": 3.28, "RPBE": 3.0}, "rates": {"about": "The common logarithm of (kT/h) exp(−E/kT), per second, for this jump once the vacancy is there, with the highest energy as E. The prefactor is assumed, so it may be a power of ten or two off. In our tests, larger cells changed such barriers by up to 7%, or by up to about 2.5 powers of ten at 105 °C.", "105 °C": {"r²SCAN": -32.4, "PBEsol": -30.8, "RPBE": -27.1}, "400 °C": {"r²SCAN": -12.3, "PBEsol": -11.4, "RPBE": -9.3}}}, "along the path, in r²SCAN": {"the atom's progress along the jump at each image, Å": [0.03, 0.22, 0.45, 0.73, 1.02, 1.31, 1.61, 1.91, 2.19, 2.43, 2.64], "energy at each image, eV": [0.0, 0.29, 1.1, 2.29, 3.17, 3.4, 3.04, 2.15, 1.1, 0.3, 0.0], "K in each stretch between images, µΩ·cm": [-4, 23, 28, -964, -1538, -2214, -925, -63, 72, 82], "its nearest atoms in r²SCAN, Å": {"at the start": ["1 Si at 2.27", "1 Si at 2.30", "1 Si at 2.31", "2 Si at 2.34", "1 Si at 2.35", "1 Si at 2.42", "1 Co at 2.67", "1 Co at 2.69", "1 Co at 2.70", "2 Co at 2.71"], "at the top": ["1 Si at 2.07", "1 Si at 2.24", "1 Si at 2.27", "1 Si at 2.29", "1 Co at 2.38", "1 Si at 2.38"]}, "the whole defect's resistivity, µΩ·cm per at.%": {"by our script, with Ziman's formula, along the jump": {"at the start": 79.6, "at the middle image": 712.0}, "at the start, as a mean over directions": {"by that formula": 79.4, "by the program's own solver, in r²SCAN": 153.0}}}, "doubts": ["Some of these results are doubtful; see the notes after them."], "series": ["The electrons' wind on the host atoms in conductors for wiring"], "structures, in r²SCAN": {"crystal": {"primitive vectors, Å": [[4.3829, 0.0, 0.0], [0.0, 4.3829, 0.0], [0.0, 0.0, 4.3829]], "atoms, Å": ["Co 0.6382 0.6382 0.6382", "Co 1.5533 3.7447 2.8296", "Co 3.7447 2.8296 1.5533", "Co 2.8296 1.5533 3.7447", "Si 3.6974 3.6974 3.6974", "Si 2.877 0.6855 1.5059", "Si 0.6855 1.5059 2.877", "Si 1.5059 2.877 0.6855"], "supercell, in primitive vectors": [[2, 0, 2], [0, 2, 2], [-2, -2, 0]]}, "the jump's two sites, Å": [[0.6382, 0.6382, 0.6382], [1.5533, -0.6382, 2.8296]], "the atom and its nearest at the start, from its first site": ["Co 0.014 -0.018 0.023", "Si 0.902 -2.107 0.089", "Si -1.319 -1.327 -1.318", "Si -2.129 0.041 0.879", "Si 0.086 0.826 2.205", "Si 0.048 0.868 -2.144", "Si 2.178 -0.014 0.929", "Si 0.873 2.243 0.05", "Co -1.229 -2.191 0.949", "Co 2.183 0.908 -1.261", "Co 0.914 -1.272 -2.194", "Co -1.269 2.192 0.916", "Co -2.182 0.911 -1.267", "Si -1.337 -1.323 3.054", "Si 3.057 -1.319 -1.328", "Si -1.321 3.058 -1.322", "Co 2.175 0.892 3.094", "Co 3.084 -2.179 0.933", "Co 3.1 2.176 0.925", "Co -2.19 0.915 3.104", "Co 0.92 3.109 2.193"], "the atom and its nearest at the top, from its first site": ["Co 0.087 -0.413 1.305", "Si 0.01 1.232 2.558", "Si 2.253 0.013 0.907", "Si 0.853 -2.116 0.013", "Si -2.114 0.003 0.815", "Si -1.314 -1.318 2.998", "Co -1.314 -2.285 0.868", "Co -1.265 2.161 0.915", "Si 0.865 2.196 0.123", "Si -1.264 -1.278 -1.276", "Co 2.192 0.882 3.094", "Co -0.001 -0.024 4.4", "Co -2.207 0.941 3.127", "Si 0.042 -3.556 2.223", "Si 3.024 -1.31 3.026", "Co 3.104 -2.186 0.921", "Co 2.151 0.912 -1.244", "Si 0.012 0.817 -2.114", "Co -2.182 0.894 -1.274", "Si 0.874 -2.15 4.452", "Co 0.898 -1.271 -2.195"]}, "notes_on_the_results": {"doubts": ["Our script's resistivity of the defect at rest is 48% below that of the program's own solver, so either may be off in this cell.", "This crystal has few carriers, and our tests were in good metals, so K may be far off."]}, "run_times": ["r²SCAN relaxation of the perfect crystal (8 atoms): 13 s on 8 vCPUs (AMD EPYC).", "r²SCAN relaxations and nudged elastic band in the DFT code (127 atoms): 4,442 s on 16 vCPUs (AMD EPYC).", "r²SCAN single points along a jump, with their models in local orbitals, in the DFT code (127 atoms): 8,319 s on 32 vCPUs (Intel Xeon).", "PBEsol stresses of the perfect crystal, for its volume, in the DFT code (8 atoms): 18 s on 8 vCPUs (AMD EPYC).", "PBEsol single points along a jump, with their models in local orbitals, in the DFT code (127 atoms): 3,671 s on 32 vCPUs (Intel Xeon).", "RPBE stresses of the perfect crystal, for its volume, in the DFT code (8 atoms): 19 s on 8 vCPUs (AMD EPYC).", "RPBE single points along a jump, with their models in local orbitals, in the DFT code (127 atoms): 8,528 s on 32 vCPUs (Intel Xeon).", "LAK stresses of the perfect crystal, for its volume, in the DFT code (8 atoms): 24 s on 8 vCPUs (AMD EPYC).", "LAK single points along a jump, with their models in local orbitals, in the DFT code (127 atoms): 6,974 s on 32 vCPUs (Intel Xeon).", "r²SCAN residual resistivity in the DFT code (127 atoms): 291 s on 16 vCPUs (AMD EPYC)."]}